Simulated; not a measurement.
{"formula": "Sr4BiAs2", "space_group": "I-42d", "property": "plasma frequency and Fermi velocity", "method": {"name": "r²SCAN+rVV10", "program": "The DFT code and BoltzTraP2 26.3.1", "known_error": "In our tests on 28 metals, its plasma frequencies missed the measured ones by 13% in the median and were mostly too high, most of all in the magnets Fe and FeSn, at 1.7 and 2.6 times the measured."}, "notes": ["BoltzTraP2 interpolated the bands from 59 irreducible k-points. The sums over the Fermi surface are at 300 K, without spin–orbit coupling. The plasma frequency is Drude's, unscreened. All electrons are taken to have one mean free path λ, which isn't calculated. Correlations that make electrons heavier are left out."], "caution": "The crystal's structure or ground state is in some doubt; see the notes after the results.", "values": {"plasma_frequency_eV": 1.69, "rms_fermi_velocity_1e5_m_per_s": 1.97, "resistivity_times_mean_free_path_1e-16_ohm_m2": 38.8, "lowest_plasma_frequency_eV": 1.65, "highest_plasma_frequency_eV": 1.72, "resistivity_times_mean_free_path_along_best_axis_1e-16_ohm_m2": 38.1, "resistivity_times_mean_free_path_along_worst_axis_1e-16_ohm_m2": 40.2}, "structure": {"cell": {"a": 9.688, "c": 9.58}, "sites": [["Sr", "16e", 0.0731, 0.1732, 0.3134], ["Bi", "4a", 0, 0, 0], ["As", "8d", 0.3734, 0.25, 0.125]], "relaxed_in": "r²SCAN+rVV10", "starting_structure": "a calculated one from the Alexandria database"}, "ground_state": {"method": "r²SCAN+rVV10", "program": "dft", "energy_above_hull_meV_per_atom": 62, "magnetic_order": "none"}, "notes_on_the_results": {"notes": ["The plasma frequency is 1.72 eV in the ab plane and 1.65 along c, with a root mean square of 1.69. On their own k-mesh, these sums have 0.91 states per eV and atom at the Fermi level.", "The resistivity times λ is 38.1 × 10⁻¹⁶ Ω m² in the ab plane and 40.2 along c, with a harmonic mean of 38.8.", "The remaining notes are on the crystal's structure and ground state.", "Spin–orbit coupling takes the ground state's density of states at the Fermi level from 0.81 to 0.60 per eV per atom. So large a change may come from a sharp peak, and is then unreliable."]}, "run_times": {"this_property": ["r²SCAN+rVV10 single point with band energies, 3 runs (14 atoms, 5×5×5 k-mesh): from 11 s (bands at 27 k-points) to 51 s (bands at 320 k-points) on 16 vCPUs (AMD EPYC), summing to 84 s.", "BoltzTraP2, band interpolation and Boltzmann transport, 2 runs (14 atoms, 6 bands): 2 s (27 irreducible k-points) and 2 s (59 irreducible k-points) on 4 vCPUs (Intel Xeon).", "Together these used 23 vCPU-minutes."]}}